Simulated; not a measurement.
{"formula": "C18H12N6", "space_group": "P-1", "property": "effective masses", "method": {"name": "r²SCAN+rVV10 without spin–orbit coupling or phonons, as the bare bands' conductivity masses, averaged over each edge's carriers at 300 K", "program": "The DFT code and BoltzTraP2 26.3.1"}, "notes": ["A carrier's mass is the harmonic mean over directions.", "The distance to the next band is the least at one k-point, among the states within 0.1 eV of the edge.", "A density-of-states mass gives the effective density of states at 300 K, and can lie under the conductivity mass where a band isn't parabolic.", "Coordinates of k are in the reciprocal axes of the conventional cell.", "The remaining notes are on the crystal's structure and ground state.", "In a crystal of molecules, the gap in r²SCAN+rVV10 was typically 35 to 45% narrower than by G₀W₀ in our tests."], "caution": "Some of these results are doubtful; see the notes after them.", "structure": {"cell": {"a": 7.236, "b": 10.555, "c": 10.737, "alpha": 110.93, "beta": 102.09, "gamma": 108.44}, "sites": [["C", "2i", 0.0195, 0.3086, 0.2749], ["C", "2i", 0.0164, 0.3148, 0.4056], ["C", "2i", 0.0496, 0.3094, 0.7935], ["C", "2i", 0.0615, 0.8311, 0.8428], ["C", "2i", 0.0723, 0.8188, 0.5864], ["C", "2i", 0.0766, 0.8151, 0.4476], ["C", "2i", 0.1439, 0.958, 0.8233], ["C", "2i", 0.1871, 0.932, 0.3204], ["C", "2i", 0.188, 0.447, 0.9298], ["C", "2i", 0.2758, 0.4343, 0.0509], ["C", "2i", 0.3239, 0.0683, 0.3174], ["C", "2i", 0.3472, 0.7028, 0.0513], ["C", "2i", 0.413, 0.5646, 0.175], ["C", "2i", 0.4163, 0.206, 0.4401], ["C", "2i", 0.4499, 0.7023, 0.1761], ["C", "2i", 0.4304, 0.6823, 0.693], ["C", "2i", 0.46, 0.6673, 0.5658], ["C", "2i", 0.4734, 0.1748, 0.1913], ["H", "2i", 0.0778, 0.4101, 0.2632], ["H", "2i", 0.0775, 0.4203, 0.5011], ["H", "2i", 0.0662, 0.8436, 0.9484], ["H", "2i", 0.2039, 0.0692, 0.9121], ["H", "2i", 0.2402, 0.3245, 0.0456], ["H", "2i", 0.3324, 0.5886, 0.7046], ["H", "2i", 0.3641, 0.8092, 0.0522], ["H", "2i", 0.3876, 0.2106, 0.536], ["H", "2i", 0.3874, 0.5587, 0.4722], ["H", "2i", 0.4917, 0.5579, 0.2686], ["H", "2i", 0.4432, 0.1914, 0.731], ["H", "2i", 0.4984, 0.1586, 0.0918], ["N", "2i", 0.0462, 0.3148, 0.6706], ["N", "2i", 0.0602, 0.8117, 0.1957], ["N", "2i", 0.1528, 0.9539, 0.6995], ["N", "2i", 0.2001, 0.9403, 0.4491], ["N", "2i", 0.2233, 0.5791, 0.9291], ["N", "2i", 0.3516, 0.0524, 0.1942]], "relaxed_in": "r²SCAN+rVV10", "starting_structure": "a measured one from the Crystallography Open Database"}, "values": {"electron_mass_mₑ": 6.3, "electron_masses_by_direction_mₑ": {"at 14° from [11−1]": 4.6, "at 18° from [011]": 5.3, "at 28° from [1−10]": 14}, "electron_density_of_states_mass_mₑ": 5.0, "effective_density_of_conduction_states_at_300_K_per_cm3": 2.8e+20, "conduction_bottom_at": "Γ", "distance_to_the_next_conduction_band_eV": 0.03, "hole_mass_mₑ": 16, "hole_masses_by_direction_mₑ": {"at 5° from [110]": 8.9, "at 19° from [011]": 20, "at 27° from [101]": 38}, "hole_density_of_states_mass_mₑ": 11, "effective_density_of_valence_states_at_300_K_per_cm3": 8.8e+20, "valence_top_at": "near k = (−0.38, 0.34, 0.29)", "distance_to_the_next_valence_band_eV": 0.0}, "ground_state": {"method": "r²SCAN+rVV10", "program": "dft", "energy_above_hull_meV_per_atom": 233, "magnetic_order": "none"}, "notes_on_the_results": {"notes": ["HSE06 puts the valence top at zone-boundary point k = (0.5, 0, −0.5), so the holes' masses may differ from these.", "The remaining notes are on the crystal's structure and ground state.", "Its volume ends 8% smaller than in the measured structure from which it began. The calculation leaves out thermal and zero-point expansion."], "on_the_method": {"known_error": "We have no test on crystals of molecules or on bands as narrow as its electrons' and holes', whose masses depend strongly on the functional, and whose real carriers often hop as small polarons."}}, "run_times": {"this_property": ["r²SCAN+rVV10 single point with band energies, 5 runs (72 atoms, 24 k-points): from 13 s (bands at 1 k-point) to 1.7 min (bands at 320 k-points) on 16 vCPUs, summing to 4.9 min.", "BoltzTraP2, band interpolation and Boltzmann transport (72 atoms, 13 bands, 301 irreducible k-points): 5 s on 4 vCPUs (Intel Xeon).", "Together these used 79 vCPU-minutes."]}}